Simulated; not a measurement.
{"formula": "Mg2Pd5Au2", "space_group": "C2/m", "property": "orbital make-up of the electronic states", "method": {"name": "r²SCAN, with Löwdin's projections of the states", "program": "our DFT code", "known_error": "In our tests on 61 crystals, our DFT code and VASP agreed within 0.05 eV on a centre and 1 point on a share nine times in ten, but another choice of orbitals often changes a share by 10 to 60% of itself, and typically moves a centre by 0.1 eV, or by 0.3 for an early metal's d and 0.7 for a metal's p."}, "notes": ["Our DFT code projects the states on free atoms' orbitals, made orthogonal by Löwdin's method, and our own script averages over energy, so counts and shares are approximate.", "A shell's centre is the mean energy of the middle 80% of its filled states, over all its element's atoms, and its marks are the means around their 10% and 90% points. Its count includes its share of the bonds, so a formally empty shell has one too.", "Energies are from the Fermi level, and states are counted down to −12 eV. A shell may have gaps between its marks, so its centre is a mean and needn't be a level. Weight in a distant band can pull a mark far out, and the centre too.", "Densities of states are of both spins, and are converged to about 5%, except beside narrow peaks and in dips. Those at the Fermi level are averaged over about 0.1 eV, so beside a steep edge they take in its tail.", "The rest of the states lies in shells that aren't named, such as most elements' outer s, or in no orbital, as between the atoms. Most metals' empty p shells aren't projected on, so their neighbours' counts and shares take in part of that weight.", "These states are calculated without spin–orbit coupling, which would split Au 5d."], "values": {"filled_shells": {"Pd 4d": {"electrons_per_atom": 9.5, "centre_eV": -2.43, "lower_mark_eV": -4.6, "upper_mark_eV": -0.8}, "Au 5d": {"electrons_per_atom": 9.8, "centre_eV": -4.53, "lower_mark_eV": -5.7, "upper_mark_eV": -2.1}}, "states_at_the_fermi_level_per_eV_per_atom": 0.4, "mean_states_per_eV_per_atom_in_ranges_from_the_fermi_level": {"−1.5 to 0 eV": 1.19, "−0.3 to 0 eV": 0.5, "0 to 0.3 eV": 0.34, "0 to 1.5 eV": 0.29}, "shares_at_the_fermi_level_percent": {"Pd 4d": 59, "Au 5d": 5, "the rest": 36}, "states_at_the_fermi_level_per_eV_per_atom_of_its_element": {"Pd 4d": 0.42, "Au 5d": 0.087}}, "structure": {"cell": {"a": 12.012, "b": 4, "c": 6.219, "beta": 107.97}, "sites": [["Mg", "4i", 0.1236, 0, 0.6852], ["Pd", "2a", 0, 0, 0], ["Pd", "4i", 0.2215, 0, 0.3301], ["Pd", "4i", 0.3356, 0, 0.0017], ["Au", "4i", 0.4431, 0, 0.6632]], "relaxed_in": "r²SCAN", "starting_structure": "a calculated one from the Alexandria database"}, "ground_state": {"method": "r²SCAN", "program": "our DFT code", "energy_above_hull_meV_per_atom": 41, "magnetic_order": "none"}, "notes_on_the_results": {"notes": ["Within 1.5 eV of the Fermi level the density of states, per eV and atom and averaged over about 0.1 eV, is highest (1.74) at −1.45 eV. Within 1.5 eV of the Fermi level it is lowest (0.26) at +1.15 eV."]}, "run_times": {"this_property": ["Our DFT code, r²SCAN single point with density of states (9 atoms, 600 k-points, 3,179-point k-mesh for the density of states): 1.9 min on 16 vCPUs (Intel Xeon)."]}}